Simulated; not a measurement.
{"formula": "Hg3ZrS2Cl6", "space_group": "P2_1/c", "property": "lattice thermal conductivity", "of": {"temperature_K": 600}, "method": {"name": "the phonons' Boltzmann equation with three-phonon, four-phonon and isotope scattering, and wave-like tunnelling between branches, on forces from r²SCAN+rVV10", "program": "The DFT code, phono3py 4.13 and FourPhonon 1.3, with our own scripts for the force constants", "known_error": "In our tests near 300 K, some in PBEsol, crystals that were too anharmonic for this method or had imaginary modes came out at 0.3 to 4 times the measured value."}, "notes": ["An element's sites are numbered in the order in which the structure lists them.", "Wavevectors q are in the reciprocal axes of the conventional cell.", "The values leave out spin–orbit coupling.", "The remaining notes are on the crystal's structure and ground state.", "The gap of a halide in r²SCAN+rVV10 is typically 25 to 35% too narrow, by our tests."], "caution": "Some of these results are doubtful; see the notes after them.", "structure": {"cell": {"a": 6.546, "b": 7.337, "c": 12.95, "beta": 92.29}, "sites": [["Hg", "2a", 0, 0, 0], ["Hg", "4e", 0.0081, 0.1971, 0.2631], ["Zr", "2d", 0.5, 0, 0.5], ["S", "4e", 0.1633, 0.5435, 0.6688], ["Cl", "4e", 0.1738, 0.6432, 0.9397], ["Cl", "4e", 0.3544, 0.0548, 0.6702], ["Cl", "4e", 0.3697, 0.2049, 0.9342]], "relaxed_in": "r²SCAN+rVV10", "starting_structure": "a measured one from the Crystallography Open Database"}, "values": {"conductivity_W_per_m_K": null}, "ground_state": {"method": "r²SCAN+rVV10", "program": "dft", "energy_above_hull_meV_per_atom": 0, "magnetic_order": "none"}, "notes_on_the_results": {"notes": ["The conductivity isn't settled, since at 600 K the calculated widths of its phonons are on average 14.7% of their frequencies, and we trust this perturbation theory only up to 8%. Without four-phonon scattering, whose calculated rates are unsure once they are so high, the mean width would be 8.8%. The fitted force constants give no imaginary phonon.", "Much of the heat would pass by tunnelling between modes, which this method overestimates in a crystal of weakly bound layers, chains or molecules. The solution itself came to 0.39 W/(m K), as a mean over directions. That and the figures below may be far off, and count as no values. In our tests, crystals that were too anharmonic mostly came out at 0.4 to 0.9 times their measured conductivities, but CuI at 4 times. The force constants were fitted to the forces in 70 randomly displaced supercells, with Born charges found by perturbation theory with r²SCAN.", "By direction, the solution came to 0.29 W/(m K) along a, 0.44 along b and 0.45 along c. The lowest isn't settled, since much of it is tunnelling between modes, which this method overestimates across weakly bound layers or chains.", "The heat capacity is 1.57 MJ/(m³ K). In displacements as large as classical thermal motion's, the cubic forces are 28% of the harmonic ones. The strongest bonds set that figure, which says little of a loosely held atom. Over all the modes, most of which carry little heat, the phonons' widths are on average 14.7% of their frequencies, and would be 8.8% without four-phonon scattering. Four-phonon collisions make 35% of the scattering of those that carry the heat.", "Half of the heat is carried by phonons below 21 cm⁻¹, and nine tenths below 106, in a spectrum that reaches 355 and whose widest gap runs from 167 to 237. Half is carried by free paths of over 5.2 nm, in modes that hold 0.52% of the heat capacity. Half is carried by phonons that are faster than 1.3 km/s, and half by those that live longer than 3.6 ps. These medians follow whichever modes still carry the heat, so more scattering can raise them.", "By frequency, in steps of 50 cm⁻¹ from zero, the shares of the heat are 80, 9, 2, 0, 0 and 4%, with 4% above 300. By branch, counted from the lowest at each wavevector, the first 6 carry 24, 20, 19, 3, 3 and 1%, and the other 66 together 30%.", "These are the 8 modes with the largest shares of the heat on this mesh of 245 wavevectors, each with its number of equivalent wavevectors, its frequency, speed and lifetime, and their joint share: branch 3 at q = (0, 0, 1/5), ×2, 16 cm⁻¹, 2.9 km/s, 12 ps, 5.1%; branch 1 at q = (0, 1/7, 1/5), ×4, 11 cm⁻¹, 1.7 km/s, 12 ps, 3.6%; branch 3 at q = (0, 1/7, 0), ×2, 17 cm⁻¹, 2.4 km/s, 9.0 ps, 3.5%; branch 1 at q = (0, 0, 1/5), ×2, 7 cm⁻¹, 1.5 km/s, 26 ps, 2.9%; branch 1 at q = (0, 1/7, 0), ×2, 9 cm⁻¹, 1.3 km/s, 23 ps, 2.6%; branch 2 at q = (0, 0, 1/5), ×2, 8 cm⁻¹, 1.7 km/s, 18 ps, 2.4%; branch 2 at q = (0, 1/7, 1/5), ×4, 14 cm⁻¹, 1.6 km/s, 8.3 ps, 2.3%; branch 3 at q = (1/7, 0, 0), ×2, 19 cm⁻¹, 2.4 km/s, 5.1 ps, 2.1%. The modes nearest Γ also stand for the longer waves that the mesh misses, so their shares, and those of the lowest frequencies, depend on the mesh. The four-phonon rates are sampled at random, so the lifetime and share of a mode that is scattered mostly that way can be far off.", "It would be 25% higher without four-phonon scattering, the same with one isotope of each element, and the same by relaxation times. Tunnelling between modes gives 59% of it, or 0.23 W/(m K), which is left out of the shares of the heat above. Our own correction for the longest sound waves, which phono3py's mesh samples poorly, gives 6% of the conductivity. In grains of 100 nm, whose walls scatter every phonon, it is 0.37 W/(m K), or 95% as much. That includes 0.23 W/(m K) of tunnelling, which was calculated again with the walls' scattering added to the modes' widths. Of the heat in those grains, tunnelling aside, half is carried below 23 cm⁻¹ and nine tenths below 162, and the lowest three branches carry 59%. Tunnelling isn't calculated again for the mean values without four-phonon scattering and with one isotope of each element, but is held at 0.23 W/(m K).", "By the fitted force constants, the lowest optical mode at Γ is 28 cm⁻¹, with 94% of its kinetic energy on Hg (94% on Hg2); and the lowest mode of the waves that double the cell, at q = (0, 0, 1/2), is 18 cm⁻¹, with 68% of its kinetic energy on Hg (53% on Hg2 and 16% on Hg1) and 18% on Cl. Under 40 cm⁻¹ the fit can be off by tens of cm⁻¹, and can hide a weak instability. A mode can be low because its atoms are heavy, so these shares needn't show which atom is held most loosely.", "At 600 K its phonons are strongly damped. Heat then also shifts their frequencies, which is left out, and can change the value by a third or more.", "A separate calculation of its harmonic spectrum, by frozen waves, found no imaginary mode at its own wavevectors."]}, "run_times": {"this_property": ["Drawing of randomly displaced supercells: 2 s on 4 vCPUs (AMD EPYC).", "r²SCAN+rVV10 single point, 74 runs: from 7 s (72 atoms, 2 k-points) to 56 s (120 atoms, 6 k-points) on 16 vCPUs (AMD EPYC), summing to 21 min.", "r²SCAN DFPT permittivity and Born charges with their ground state (24 atoms, 18 k-points, further k-points of its own for the field's response): 87 s on 4 vCPUs (Intel Xeon 6975P-C).", "phono3py and FourPhonon, phonon Boltzmann transport with three-phonon scattering and randomly sampled four-phonon processes, after a fit of force constants to given forces (24 atoms, 245 three-phonon q-points): 8.7 min on 16 vCPUs (AMD EPYC).", "Together these used 8.0 vCPU-hours."]}}